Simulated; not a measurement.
{"formula": "PtInGe", "space_group": "C2/m", "property": "orbital make-up of the electronic states", "method": {"name": "r²SCAN, with Löwdin's projections of the states", "program": "our DFT code", "known_error": "In our tests on 61 crystals, our DFT code and VASP agreed within 0.05 eV on a centre and 1 point on a share nine times in ten, but another choice of orbitals often changes a share by 10 to 60% of itself, and typically moves a centre by 0.1 eV, or by 0.3 for an early metal's d and 0.7 for a metal's p."}, "notes": ["Our DFT code projects the states on free atoms' orbitals, made orthogonal by Löwdin's method, and our own script averages over energy, so counts and shares are approximate.", "A shell's centre is the mean energy of the middle 80% of its filled states, over all its element's atoms, and its marks are the means around their 10% and 90% points. Its count includes its share of the bonds, so a formally empty shell has one too.", "Energies are from the Fermi level, and states are counted down to −12 eV, or −17 for In 5s, In 5p, Ge 4s and Ge 4p. A shell may have gaps between its marks, so its centre is a mean and needn't be a level. Weight in a distant band can pull a mark far out, and the centre too.", "Densities of states are of both spins, and are converged to about 5%, except beside narrow peaks and in dips. Those at the Fermi level are averaged over about 0.1 eV, so beside a steep edge they take in its tail.", "The rest of the states lies in shells that aren't named, such as most elements' outer s, or in no orbital, as between the atoms. Most metals' empty p shells aren't projected on, so their neighbours' counts and shares take in part of that weight.", "These states are calculated without spin–orbit coupling, which would split In 5p and Pt 5d."], "caution": "The crystal's structure or ground state is in some doubt; see the notes after the results.", "values": {"filled_shells": {"Pt 5d": {"electrons_per_atom": 8.9, "centre_eV": -3.97, "lower_mark_eV": -5.8, "upper_mark_eV": -2.3}, "In 5s": {"electrons_per_atom": 1.2, "centre_eV": -5.59, "lower_mark_eV": -8.8, "upper_mark_eV": -1.2}, "In 5p": {"electrons_per_atom": 1.9, "centre_eV": -3.99, "lower_mark_eV": -9.2, "upper_mark_eV": -0.6}, "Ge 4s": {"electrons_per_atom": 1.5, "centre_eV": -8.73, "lower_mark_eV": -11.6, "upper_mark_eV": -2.6}, "Ge 4p": {"electrons_per_atom": 2.6, "centre_eV": -4.01, "lower_mark_eV": -8.5, "upper_mark_eV": -0.7}}, "states_at_the_fermi_level_per_eV_per_atom": 0.32, "mean_states_per_eV_per_atom_in_ranges_from_the_fermi_level": {"−1.5 to 0 eV": 0.37, "−0.3 to 0 eV": 0.39, "0 to 0.3 eV": 0.27, "0 to 1.5 eV": 0.27}, "shares_at_the_fermi_level_percent": {"Ge 4p": 32, "In 5p": 26, "Pt 5d": 21, "In 5s": 9, "Ge 4s": 5, "the rest": 6}, "states_at_the_fermi_level_per_eV_per_atom_of_its_element": {"Pt 5d": 0.2, "In 5s": 0.089, "In 5p": 0.25, "Ge 4s": 0.051, "Ge 4p": 0.31}}, "structure": {"cell": {"a": 9.277, "b": 3.831, "c": 7.617, "beta": 122.73}, "sites": [["Pt", "4i", 0.1686, 0, 0.2223], ["In", "4i", 0.4081, 0, 0.1154], ["Ge", "4i", 0.1542, 0, 0.549]], "relaxed_in": "r²SCAN", "starting_structure": "a calculated one from the Alexandria database"}, "ground_state": {"method": "r²SCAN", "program": "our DFT code", "energy_above_hull_meV_per_atom": 41, "magnetic_order": "none"}, "notes_on_the_results": {"notes": ["Within 1.5 eV of the Fermi level the density of states, per eV and atom and averaged over about 0.1 eV, is highest (0.42) at −0.55 eV. Within 1.5 eV of the Fermi level it is lowest (0.18) at +0.55 eV.", "The remaining notes are on the crystal's structure and ground state.", "Another structure of this formula, one from Alexandria in space group P4/nmm, lies 16 meV per atom below the crystal."]}, "run_times": {"this_property": ["Our DFT code, r²SCAN single point with density of states (6 atoms, 10×10×10 k-mesh, 19×19×19 k-mesh for the density of states): 63 s on 16 vCPUs (Intel Xeon)."]}}